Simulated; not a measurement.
{"formula": "RbAg2Zn2Br7", "space_group": "R32", "property": "electric field gradients and quadrupole couplings", "method": {"name": "r²SCAN+rVV10", "program": "our DFT code", "known_error": "In our tests on 74 crystals, 83 quadrupole couplings of various elements lay typically 10% from the measured ones, and within 25% four times in five, though small ones can be far off."}, "notes": ["The gradients are for atoms at rest. Vzz is the tensor's principal value of largest size. A coupling is the size of eQVzz/h, for the isotope's tabulated quadrupole moment Q (Stone, IAEA, INDC(NDS)-0833, 2021). A site's number counts its element's sites in the structure's order.", "The remaining notes are on the crystal's structure and ground state.", "r²SCAN+rVV10 puts Cu's and Ag's filled d levels too high, so such a compound's gap is typically 1 to 2 eV too narrow, and can close."], "caution": "Some of these results are doubtful; see the notes after them.", "structure": {"cell": {"a": 7.154, "c": 33.818}, "sites": [["Rb", "3a", 0, 0, 0], ["Ag", "6c", 0, 0, 0.2542], ["Zn", "6c", 0, 0, 0.4282], ["Br", "3b", 0, 0, 0.5], ["Br", "18f", -0.0002, 0.3629, 0.2596]], "relaxed_in": "r²SCAN+rVV10", "starting_structure": "a calculated one from the Alexandria database"}, "values": {"sites": {"Rb": {"Vzz_1e21_V_per_m2": -3.86, "asymmetry": 0.0, "isotope": "87Rb", "quadrupole_coupling_size_MHz": 12.4, "highest_NQR_line_MHz": 6.22}, "Ag": {"Vzz_1e21_V_per_m2": 14.5, "asymmetry": 0.0}, "Zn": {"Vzz_1e21_V_per_m2": 2.13, "asymmetry": 0.0, "isotope": "67Zn", "quadrupole_coupling_size_MHz": 6.27, "highest_NQR_line_MHz": 1.88}, "Br1": {"Vzz_1e21_V_per_m2": 39.1, "asymmetry": 0.0, "Vzz_axis": "along c (towards a neighbouring Zn)", "isotope": "79Br", "quadrupole_coupling_size_MHz": 292, "highest_NQR_line_MHz": 146}, "Br2": {"Vzz_1e21_V_per_m2": 21.6, "asymmetry": 0.95, "Vzz_axis": "at 20° to its shortest bond (to Zn)", "isotope": "79Br", "quadrupole_coupling_size_MHz": 161, "highest_NQR_line_MHz": 91.8}}}, "ground_state": {"method": "r²SCAN+rVV10", "program": "our DFT code", "energy_above_hull_meV_per_atom": 144, "magnetic_order": "none"}, "repeats": [{"of": "a calculation of field gradients", "report": ["Electric field gradients at Br, by VASP in r²SCAN+rVV10, for the crystal at rest. Vzz is the tensor's principal value of largest size, in 10²¹ V/m², and η its asymmetry. C_Q is the size of eQVzz/h, for ⁷⁹Br, which has spin 3/2 and Q = +308.7 mb. Every atom is held where it was in our DFT code's calculation of the field gradients.", "Br1: Vzz = +38.5 along c (towards a neighbouring Zn) and η = 0, so ⁷⁹Br has C_Q = 288 MHz and its NQR line at 144 MHz.", "Br2: Vzz = +21.3 at 20° to its shortest bond (to Zn) and η = 0.95, so ⁷⁹Br has C_Q = 159 MHz and its NQR line at 90.6 MHz.", "Of these sites Br1 counts, since its gradient is the largest.", "Vzz at other sites: Rb −4.04, Ag +14.0, Zn +2.07.", "In our tests in r²SCAN, gradients of over 10²¹ V/m² differed between the two codes by 2.5% in the median, and by 14% or more at one site in ten.", "The number of sites follows from the structure, which the repeat holds, so it isn't checked."]}], "notes_on_the_results": {"notes": ["By Löwdin's projections, Br1's p orbital along the axis of Vzz holds 1.74 electrons, and the two across it 1.99 each on average; Br2's p orbital along the axis of Vzz holds 1.77 electrons, and the two across it 1.93 each on average. These counts move charge from anions to cations, so they compare only between sites with like neighbours, and to about 0.03 electron. In our tests such counts followed large changes of a gradient, but not always those of about 10%.", "Where the asymmetry is near 1, Vzz's sign and axis say little."]}, "run_times": {"this_property": ["Our DFT code, r²SCAN+rVV10 single point with electric field gradients (12 atoms, 108 k-points): 64 s on 4 vCPUs (Intel Xeon).", "Our DFT code, r²SCAN+rVV10 single point (12 atoms, 108 k-points): 87 s on 4 vCPUs (Intel Xeon).", "Together these used 10 vCPU-minutes."]}}